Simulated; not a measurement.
{"formula": "HfMnRh6", "space_group": "P4/mmm", "property": "altermagnetism and spin splitting", "method": {"name": "r²SCAN", "program": "dft", "known_error": "Its classing of a given order agreed with a second analysis for all 137 antiferromagnets in our tests, so it is as sure as the calculated order and structure."}, "notes": ["The values leave out spin–orbit coupling.", "The remaining notes are on the crystal's structure and ground state.", "r²SCAN can give a metal moments that are too large, or that the real one lacks, and can choose the wrong order."], "values": {"is_altermagnet": false, "largest_spin_moment_within_a_sphere_μB": 3.81}, "structure": {"cell": {"a": 5.475, "c": 3.851}, "sites": [["Hf", "1a", 0, 0, 0], ["Mn", "1c", 0.5, 0.5, 0], ["Rh", "2f", 0, 0.5, 0], ["Rh", "4k", 0.2567, 0.2567, 0.5]], "relaxed_in": "r²SCAN", "starting_structure": "a calculated one from the Alexandria database"}, "ground_state": {"method": "r²SCAN", "program": "dft", "energy_above_hull_meV_per_atom": 19, "magnetic_order": "antiferromagnetic"}, "notes_on_the_results": {"notes": ["In the calculated order, spins are parallel out to 3.85 Å, and opposed in all of the Mn–Mn pairs at 5.47 Å and in all at 6.69 Å. The real crystal's pattern can be another.", "It isn't an altermagnet, since a translation takes one spin's atoms to the other's, which makes the two spins' bands the same at every k-point. None of the orders that were searched is one."]}}